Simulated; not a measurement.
{"formula": "Na2Cu2UTe4", "space_group": "C2/m", "property": "electric field gradients and quadrupole couplings", "method": {"name": "r²SCAN+rVV10", "program": "dft", "known_error": "In our tests on 74 crystals, none a known magnet or with a U, 83 quadrupole couplings lay typically 10% from the measured ones, but small ones can be far off, and in four salts with nearly degenerate d orbitals Fe's Mössbauer splittings were mostly 1.6 to 3 times too large."}, "notes": ["The gradients are for atoms at rest. Vzz is the tensor's principal value of largest size. A coupling is the size of eQVzz/h, for the isotope's tabulated quadrupole moment Q (Stone, IAEA, INDC(NDS)-0833, 2021). A site's number counts its element's sites in the structure's order.", "Spin–orbit coupling is left out, which can move the gradients at and beside U and Te. In our tests it moved some heavy elements' by next to nothing, and Bi's in Bi₂Se₃ by over half.", "The gradients are those of the magnetic state, whose order, uneven filling of the orbitals or slight distortion can give a site a gradient or an asymmetry that the structure's symmetry forbids. Where it makes a site's atoms differ, the largest is given. An NQR line leaves out the hyperfine field of that order, which would split it.", "The remaining notes are on the crystal's structure and ground state.", "A partly filled 5f shell has several states in r²SCAN, and a calculation can end in one that is up to 0.1 eV per atom above the lowest, with another gap and another ranking of the magnetic orders. In our tests, r²SCAN's volumes for metals with moments on uranium ran from 4% too small to 7% too large.", "DFT can miss strong correlation in the 5f bands of uranium, so the real states at the Fermi level may be quite different.", "r²SCAN+rVV10 can give a metal moments that are too large, or that the real one lacks, and can choose the wrong order."], "caution": "Some of these results are doubtful; see the notes after them.", "structure": {"cell": {"a": 15.379, "b": 4.245, "c": 8.071, "beta": 113.31}, "sites": [["Na", "4i", 0.13, 0, 0.5604], ["Cu", "4i", 0.31, 0, -0.0018], ["U", "2a", 0, 0, 0], ["Te", "4i", 0.2136, 0, 0.2115], ["Te", "4i", 0.4819, 0, 0.2548]], "relaxed_in": "r²SCAN+rVV10", "starting_structure": "a calculated one from the Alexandria database"}, "values": {"sites": {"Na": {"Vzz_1e21_V_per_m2": 0.37, "asymmetry": 0.56, "isotope": "23Na", "quadrupole_coupling_size_MHz": 0.921, "highest_NQR_line_MHz": 0.484}, "Cu": {"Vzz_1e21_V_per_m2": 1.49, "asymmetry": 0.86, "Vzz_axis": "at 20° to its shortest bond (to Te)", "isotope": "63Cu", "quadrupole_coupling_size_MHz": 7.91, "highest_NQR_line_MHz": 4.42}, "U": {"Vzz_1e21_V_per_m2": null}, "Te1": {"Vzz_1e21_V_per_m2": -14.4, "asymmetry": 0.8}, "Te2": {"Vzz_1e21_V_per_m2": 14.8, "asymmetry": 0.34}}}, "ground_state": {"method": "r²SCAN+rVV10", "program": "dft", "energy_above_hull_meV_per_atom": 12, "magnetic_order": "antiferromagnetic"}, "notes_on_the_results": {"notes": ["In 10²¹ V/m², Vzz comes out as +9.15 (asymmetry 0.02) at U. That isn't given as a value, since the f shell may be partly filled, and this calculation can't be relied on for which of its orbitals are filled.", "By Löwdin's projections, Cu's d orbitals hold 9.82 electrons, and dxy + dx²−y² − (dxz + dyz)/2 − dz² is +0.02, with z along the axis of Vzz. These counts move charge from anions to cations, so they compare only between sites with like neighbours, and to about 0.03 electron. A positive imbalance makes Vzz more positive, but uneven p orbitals, which aren't counted, often outweigh it.", "At Na, Te1 and Te2, a coarser mesh of k-points may change the gradient by up to a quarter, or by 0.04 × 10²¹ V/m² where it is small.", "Where the asymmetry is near 1, Vzz's sign and axis say little.", "The remaining notes are on the crystal's structure and ground state.", "The ground state's moments on uranium are the spins alone, without the orbital moments that spin–orbit coupling brings. The real moments on uranium, and their order, may be quite different, and in many such metals they vanish."]}, "run_times": {"this_property": ["r²SCAN+rVV10 single point with electric field gradients, 2 runs (18 atoms, spin-polarised): 2.6 min (225 k-points) and 3.0 min (432 k-points) on 16 vCPUs (AMD EPYC).", "r²SCAN+rVV10 single point (18 atoms, 216 k-points, spin-polarised): 2.4 min on 16 vCPUs (AMD EPYC).", "Together these used 2.1 vCPU-hours."]}}